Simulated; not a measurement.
{"formula": "PbTeO3", "space_group": "P4_1", "property": "surface energy and band edges", "of": {"face": "(1 0 0)", "termination": "O, with O at 0.49 Å and Pb2Te2 at 1.23 Å beneath it as cut"}, "method": {"name": "r²SCAN on a slab, with HSE06 for the band edges that are marked so", "program": "dft", "known_error": "In our tests on ten faces, ionisation energies were on average 0.4 eV off in HSE06 and 0.8 in r²SCAN, and up to 1.1 and 1.7 too low (MgO), and seven faces' affinities 0.3 and 0.4 eV off on average, and up to 0.9 and 1.2; the surface energy is untested."}, "notes": ["The slab is bare and stoichiometric. A learned potential (PET-OMat) chose its cut and starting positions, from which r²SCAN relaxed it, with its middle held. A reconstruction may have been missed.", "The remaining notes are on the crystal's structure and ground state.", "The gap in r²SCAN is typically 20 to 30% too narrow, by our tests.", "With spin–orbit coupling a gap in r²SCAN is usually too narrow, so it needn't be nearer the real one than the gap without."], "structure": {"cell": {"a": 5.363, "c": 11.998}, "sites": [["Pb", "4a", 0.2442, 0.2441, 0], ["Te", "4a", 0.2497, 0.2562, 0.4913], ["O", "4a", 0.018, 0.6143, 0.3387], ["O", "4a", 0.0634, 0.8801, 0.9521], ["O", "4a", 0.1215, 0.4773, 0.5976]], "relaxed_in": "r²SCAN", "starting_structure": "a calculated one from the Materials Project", "slab": {"atoms": 60, "thickness_A": 16.1, "surface_cell": {"a": 5.36, "b": 12.0, "gamma": 90.0}}}, "values": {"surface_energy_J_per_m2": 0.23, "ionisation_energy_eV": 5.83, "electron_affinity_eV": 2.65, "ionisation_energy_hse06_eV": 6.26, "electron_affinity_hse06_eV": 2.44, "gap_at_face_eV": 3.18, "tensile_surface_stress_averaged_over_directions_N_per_m": 0.4, "outer_atoms_move_out_from_slab_middle_A": {"O": -0.29}}, "ground_state": {"method": "r²SCAN", "program": "dft", "energy_above_hull_meV_per_atom": 0, "magnetic_order": "none"}, "notes_on_the_results": {"notes": ["The cut breaks 6.2 Pb–O (2.45 to 2.65 Å) bonds per nm², besides 3.1 Pb–O (2.73 Å) contacts, for the two new faces together.", "The values leave out spin–orbit coupling, which takes the crystal's gap from 3.18 to 2.99 eV, and can move both band edges."]}, "run_times": {"this_property": ["The learned potential PET-OMat, first guess at the structure, which DFT may not use (20 atoms): 11 s on 4 vCPUs (AMD EPYC).", "The learned potential PET-OMat, screening and relaxations of candidate slabs, 6 runs: from 1.9 min (at most 128 atoms, 1 face) to 15 min (at most 128 atoms, 13 faces) on 16 vCPUs, summing to 33 min.", "r²SCAN relaxation in a fixed cell, 6 runs (6 k-points, cell with vacuum): from 26 s (40 atoms, 8 steps) to 3.4 min (100 atoms, 7 steps) on 16 vCPUs, summing to 9.2 min.", "r²SCAN single point, 20 runs: from 16 s (40 atoms, 8 k-points, cell with vacuum) to 8.7 min (100 atoms, 44 k-points, cell with vacuum) on 16 vCPUs, summing to 44 min.", "r²SCAN single point, 6 runs: from 21 s (20 atoms, 42 k-points) to 46 s (40 atoms, 6 k-points, cell with vacuum) on 4 vCPUs (AMD EPYC), summing to 2.8 min.", "r²SCAN single point (200 atoms, 30 k-points, cell with vacuum): 8.3 min on 32 vCPUs (AMD EPYC).", "r²SCAN single point with band energies, 3 runs (cell with vacuum): from 61 s (60 atoms, 8 k-points, bands at 18 k-points) to 2.6 min (100 atoms, 6 k-points, bands at 14 k-points) on 16 vCPUs, summing to 5.9 min.", "r²SCAN single point with band energies, 2 runs (20 atoms, bands at 1 k-point): 10 s (16 k-points) and 11 s (18 k-points) on 4 vCPUs (AMD EPYC).", "HSE06 single point with band energies (20 atoms, 16 k-points, bands at 3 k-points): 33 s on 16 vCPUs (AMD EPYC).", "HSE06 single point, 3 runs (cell with vacuum): from 83 s (40 atoms, 6 k-points) to 1.9 min (60 atoms, 4 k-points) on 16 vCPUs (AMD EPYC), summing to 5.0 min.", "Together these used 31 vCPU-hours.", "These runs were for 8 cuts of its faces together."]}}